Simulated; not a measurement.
{"property": "adsorption energy", "adsorbate": "Mg(EtCp)2", "adsorbate_name": "bis(ethylcyclopentadienyl)magnesium", "adsorbate_formula": "C14H18Mg", "surface": "bare Cu(111)", "series": ["Adsorption of the compounds M(EtCp)2 on bare Cu(111), changing the central atom M", "Adsorption of Mg(EtCp)2 on the metals, nitrides and oxides that meet in selective deposition, changing the surface"], "definition": "The energy of the slab with one adsorbate, less those of the relaxed clean slab and the free adsorbate, so that a negative one means binding. It has no zero-point, thermal or spin–orbit term.", "method": "Plane-wave PAW DFT, with a dipole correction and Gaussian smearing of 0.2 eV, extrapolated to none. r²SCAN+rVV10 relaxed the slabs at a cutoff of 570 eV with a shifted 2×2 mesh, and their energies are single points with a shifted 3×3 mesh. rev-vdW-DF2 and vdW-DF2 each relaxed the lowest structure and its references again, with no search of its own (so a looser form may be lower in it) and with the slab scaled to its own lattice, at 510 eV (570 for vdW-DF2). The free adsorbate is in a box, at Γ with 0.01 eV of smearing, relaxed from a conformer that the learned potential OrbMol chose. The DFT code's cutoffs are the middle of a smooth edge, and its single points have its search for lower electronic states. The slab's runs have no spin.", "slab": "The slab was cut from the bulk crystal, with 4 atomic layers. The lowest 2 are held at the bulk's places. Its pattern was then repeated in a wider cell. Its cell has 108 Cu, and one adsorbate on one side, which is 0.67 per nm².", "search": "The learned potential PET-MAD with D3 and another learned potential proposed poses from 240 starts and 48 further moves. DFT took a few steps in 17 trials, and went on to relax 7. The search was for the whole molecule, and didn't look for its reactions, whose products may lie much lower. A further search with PET-MAD, from 80 more starts, let the molecule's ligands slip on its metal, and DFT's trials include its best whole poses. Starts were put in contact, so a barrier may lie between the gas and a structure here.", "known_errors": "Against 16 measured energies of NH₃ and small organic molecules on Cu, Ag, Au and Pt, r²SCAN+rVV10 failed our check. It missed them by 0.22 eV on average (31% of their mean), always binding too strongly, and changes between like cases by 0.22 eV (42%). The other methods' errors in the energies were 11% in rev-vdW-DF2, 34% in vdW-DF2 and 55% in RPBE (4 cases). None of those adsorbates had Mg. Against the RPA on its own structures, on Cu, Ru, Mo and TiN, r²SCAN+rVV10 bound molecules more strongly by 0.42 eV on average (44%, in 38 cases), and atoms and radicals by 0.45 eV (12%, in 17). rev-vdW-DF2 did so by 21% and 13%. In 70 random cases, two searches that were at least as thorough as this one differed by over 0.05 eV in five (by up to 1.2 eV, or about 50%), and in a sixth only one of them found a minimum with the molecule whole. So a lower structure is missed in a few per cent or more. In 25 cases, 1.3 to 2 times the area moved the energy by 0.02 eV on average (1%), and 0.19 at most. On ten metallic faces two more held layers moved CO's and O's energies by 0.06 eV on average (2%), and by 0.13 at most.", "adsorption_energy_eV": {"r²SCAN+rVV10": -1.24, "rev-vdW-DF2": -0.94, "vdW-DF2": -0.65}, "agreement": "The 3 functionals agree on the sign. They span 0.59 eV, or 48% of r²SCAN+rVV10's value.", "lower_product_from_another_start": {"about": "So in r²SCAN+rVV10 the whole adsorbate is at best metastable. The barrier to this wasn't calculated and may be high, and other products may lie lower.", "binding": "It is split into C7H9Mg (bonded to the surface's Cu) and C7H9 (bonded to the surface's Cu). Within the adsorbate 5 Mg–C bonds opened.", "energy_from_the_same_zero_eV": {"r²SCAN+rVV10": -2.2, "rev-vdW-DF2": -1.74, "vdW-DF2": -0.79}}, "log10_of_the_desorption_rate_per_s": {"about": "Only an estimate, which takes the binding energy for the barrier. Its prefactor of 1e16 per second is assumed, and could be off by two or three powers of ten. Each 0.1 eV of error in the energy is about another, and r²SCAN+rVV10 mostly binds too strongly, so the true rate is probably higher, and may lie outside the range. A reaction may come first.", "150 °C": {"r²SCAN+rVV10": 1, "range_over_the_functionals": [1, 8]}, "300 °C": {"r²SCAN+rVV10": 5, "range_over_the_functionals": [5, 10]}}, "in_r²SCAN+rVV10": {"geometry": {"about": "A bond here is a distance within 0.4 Å of the sum of two covalent radii, or 0.3 Å with H.", "binding": "1 of its C is bonded to 1 Cu of the surface.", "bonds_to_the_surface": {"adsorbate C (which had bonds to 2 C, 1 H and 1 Mg) to surface Cu": {"ang": [2.36], "bond_index_ICOBI": [0.08]}}, "height_of_its_lowest_C_over_the_outermost_Cu_ang": 2.39, "its_most_changed_bonds_free_and_adsorbed_ang": {"Mg–C": [[2.335, 2.378], [2.318, 2.359], [2.315, 2.28], [2.316, 2.351]], "C–C": [[1.416, 1.43], [1.422, 1.432], [1.42, 1.427], [1.531, 1.526]]}, "largest_move_in_the_slab_but_for_H_ang": {"Cu": 0.07}, "shortest_distance_to_its_periodic_images_ang": 5.57}, "parts_of_the_energy_eV": {"straining_the_slab": 0.04, "straining_the_adsorbate": 0.16, "between_its_periodic_images_without_the_slab": -0.01, "joining_the_two_in_those_shapes": -1.43}, "rVV10's_term_within_the_whole_eV": -0.77, "bader_charges_e": {"net_on_the_adsorbate's_atoms": 0.06, "at_its_closest_bonds_before_and_after": {"adsorbate C (which had bonds to 2 C, 1 H and 1 Mg)": [-0.21, -0.26], "surface Cu": [-0.03, 0.1]}}, "dipole_of_the_free_adsorbate_debye": 0.4, "work_function_clean_and_covered_eV": [4.94, 3.97], "d_band_centre_of_the_clean_site_from_the_fermi_level_eV": {"Cu": -2.6}, "other_relaxed_structures": [{"binding": "Its C is near enough to the surface's Cu for a long or partial bond.", "closest_bonds": ["adsorbate C (which had bonds to 2 C, 1 H and 1 Mg) to surface Cu, 2.64 Å"], "energy_from_the_same_zero_eV": -1.21}], "structure": {"about": "In Å, from the slab's nearest atom, with z along the outward normal.", "cell_ang": [[13.081, 0.0, 0.0], [-6.541, 11.329, 0.0], [0.0, 0.0, 30.0]], "adsorbate": ["Mg 2.04 -0.42 4.62", "C 0.46 0.06 6.21", "C 0.15 -1.23 5.68", "C -1.12 -1.60 4.97", "C -1.00 -2.77 4.01", "C 1.24 -2.08 5.99", "C 2.22 -1.33 6.71", "C 1.73 0.00 6.84", "H -0.18 0.93 6.15", "H -1.50 -0.72 4.43", "H -1.89 -1.83 5.72", "H -1.96 -2.98 3.52", "H -0.27 -2.58 3.22", "H -0.69 -3.69 4.52", "H 1.32 -3.13 5.73", "H 3.15 -1.71 7.10", "H 2.22 0.81 7.36", "C 2.05 1.03 2.76", "C 3.41 0.69 3.02", "C 4.50 1.67 3.34", "C 5.84 1.04 3.68", "C 3.54 -0.71 2.84", "C 2.27 -1.25 2.45", "C 1.34 -0.16 2.41", "H 1.62 2.02 2.83", "H 4.62 2.33 2.46", "H 4.17 2.34 4.14", "H 6.20 0.44 2.84", "H 5.77 0.39 4.55", "H 6.58 1.81 3.88", "H 4.46 -1.28 2.94", "H 2.02 -2.30 2.41", "H 0.27 -0.25 2.30"], "nearest_atoms_of_the_slab": ["Cu 0.00 0.00 0.00", "Cu 2.21 -1.28 0.09", "Cu 4.39 2.53 0.01", "Cu 2.20 1.30 0.04", "Cu 2.20 -3.81 0.00", "Cu 6.57 1.26 0.02", "Cu 4.41 0.00 0.01", "Cu 0.00 -2.55 -0.01", "Cu 4.40 -2.54 0.00", "Cu 0.00 2.54 0.00", "Cu 6.57 -1.27 0.02", "Cu 2.20 3.79 0.02", "Cu 6.57 3.77 0.02", "Cu -2.17 -1.27 0.02", "Cu -2.17 -3.79 0.02", "Cu 4.38 5.03 0.03", "Cu -2.17 1.26 0.02", "Cu 8.75 0.00 0.03"]}}, "as_the_other_functionals_relaxed_it": {"rev-vdW-DF2": {"lattice_longer_by_percent": 1.3, "bond_from_its_C_to_Cu_ang": 2.44}, "vdW-DF2": {"lattice_longer_by_percent": 5.4, "binding": "No atom of it is within bonding distance of the surface, and it has no ordinary hydrogen bond.", "distance_from_its_C_to_Cu_ang": 3.04}}, "orbital_levels_from_the_vacuum_eV": {"about": "An empty level within 1.2 eV of the vacuum is left out.", "r²SCAN+rVV10": {"free_adsorbate": {"highest_filled": -5.23}}}, "runs_below": "They are those on the slab with its adsorbate, and any that ran out of memory. The references' had like inputs, and are left out with their warnings. The first steps were stopped after six on purpose, which the DFT code can call a failure.", "run_times": ["relaxations with a learned potential, and not DFT (141 atoms): 41 s on one shared H100.", "search for poses with the learned potential PET-MAD-S 1.6.0 and D3, 2 runs (141 atoms): 2,569 to 2,729 s each on 16 vCPUs (AMD EPYC).", "r²SCAN+rVV10 first steps from several poses in the DFT code, 5 runs (141 atoms): 1,307 to 4,313 s each on 8 vCPUs (AMD EPYC, Intel Xeon).", "r²SCAN+rVV10 relaxation, 8 runs (141 atoms): 893 to 5,984 s each on 8 vCPUs (AMD EPYC, Intel Xeon).", "r²SCAN+rVV10 single point, 5 runs (141 atoms): 631 to 1,444 s each on 16 vCPUs (AMD EPYC).", "rev-vdW-DF2 relaxation, 2 runs (141 atoms): 1,201 to 1,254 s each on 8 vCPUs (AMD EPYC, Intel Xeon).", "rev-vdW-DF2 single point, 2 runs (141 atoms): 171 to 181 s each on 16 vCPUs (AMD EPYC).", "run in the DFT code that needed more memory, 2 runs: 187 to 200 s each on 8 vCPUs (AMD EPYC, Intel Xeon).", "vdW-DF2 relaxation, 2 runs (141 atoms): 561 to 713 s each on 16 vCPUs (AMD EPYC).", "vdW-DF2 single point, 2 runs (141 atoms): 97 to 124 s each on 32 vCPUs (AMD EPYC, Intel Xeon)."]}